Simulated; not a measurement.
{"step": "ZrHCpCl2* + H* → ZrCpCl2* + H2*", "abbreviations": {"Cp": "cyclopentadienyl, C5H5"}, "face": "D0₂₃-ZrAl₃(110)", "about": "Part of a network of reactions for the thermal atomic layer deposition of ZrAl3 on itself. The slab was cut from the crystal at rev-vdW-DF2's lattice (a = 4.007, c = 17.296 Å), and is 8.6 Å thick, with its lowest 57% of atoms held and Al outermost. In rev-vdW-DF2 it had the lowest surface energy of 26 endings of 5 low-index faces that aren't polar, each in its smallest cell, at chemical potentials midway between those of the film's equilibria with its two neighbouring solids. In rev-vdW-DF2's tests of this slab with Cl, CO and an adatom, a finer k-mesh than the energies' moved an energy of adsorption by up to 0.03 eV (1.9%), a wider cell (where the site was the same) by 0.01 eV (0.7%), and more held layers by 0.05 eV (3.6%), where the percentages are of those energies' mean size. The film is taken to be this form of the crystal, though it may grow in another, or be amorphous.", "method": "Plane-wave PAW DFT in our DFT code. rev-vdW-DF2 made the structures and vibrations, from starts that learned potentials proposed, and r²SCAN+rVV10, optB88-vdW and RPBE are single points on those structures. optB88-vdW is close kin to rev-vdW-DF2, so their agreement shows little, and RPBE has no dispersion, so it binds large fragments too weakly. A star marks what is adsorbed. Each fragment is alone in its cell on a clean face, where a film that grows is crowded and rough. Energies are electronic, with no zero-point energy unless they say so. The slab is Al66Zr18, with its lowest 48 atoms held, in a cell of 1.47 nm² by 27.5 Å, with a dipole correction. Its k-mesh is 2×2 shifted for structures and 3×3 shifted for energies, which are extrapolated from a Gaussian smearing of 0.2 eV. Each energy had a search for lower electronic states. rev-vdW-DF2's also tested for a magnet, and the other methods have spin only where it found one. Wavenumbers are with the slab held still, so by the reduced mass the stretch of a bond to one of its atoms is too low, by up to about half where that atom is much the lighter. Reactants and products are each at their lowest found, and apart, from runs that aren't among those timed here. For a metal complex that any cycle doses, a whole silane, H2, O2, O3 and N2O, that is only among the forms in which it lands from the gas. Atoms count as bonded within 1.22 times the sum of their covalent radii plus 0.1 Å, and hollows of different stacking aren't told apart.", "search": "The learned potential PET-MAD began 18 scans and 40 guesses with the bonds half made, and refined the lowest, which it also tried at 24 other places. Another learned potential climbed from 32 copies of the lowest tops. DFT tried 4 of the lowest paths, and a lower one may exist. Moves between sites and conformers are taken to be faster than the step. One calculator jumped between all these structures, which is the likely cause of any warning on its trajectory's energy.", "known_errors": ["Against 15 barriers of small molecules on Ru, Rh, Ir and NiAl, derived from measurements (three are those of functionals that match molecular beams, one of them RPBE), the mean absolute error was 0.41 eV (46% of the mean size) in rev-vdW-DF2, 0.50 (55%) in r²SCAN+rVV10, 0.35 (39%) in optB88-vdW and 0.16 (18%) in RPBE. On average rev-vdW-DF2 put the 7 from the gas 0.56 eV (77%) too low, the 5 splittings on the surface 0.29 eV (31%) too low and the 3 recombinations 0.28 eV (22%) too high. In rev-vdW-DF2, 29 differences between them of over 0.2 eV (0.87 on average) were 58% off, and 86% had the right sign. So rev-vdW-DF2 missed our pass mark (0.2 eV and 25%, with differences under 50% off and 85% right in sign). RPBE met it. Trends between faces are barely tested. No measured case had a halogen, a precursor or a large ligand, or was on Mo or a silicide.", "In all 26 whole reactions that were checked against tabulated enthalpies (of metal halides, carbonyls and RuO₄), all four methods put the way from the gaseous precursor to the film too far uphill, by a mean 1.6 to 1.9 eV a molecule (47% to 57% of the mean size). Their spread doesn't show this error, and how it's shared among the steps is unknown.", "A random 162 steps were searched again on PET-MAD alone, about three times as hard and from another seed. In rev-vdW-DF2 its top was over 0.1 eV lower (about 14% of a typical barrier) in 24, and that much higher in 11. Only 10 of the lower ones were converged saddles that lead to the products, and those were at most 0.5 eV lower.", "As a test of the program alone, VASP made r²SCAN+rVV10 single points on the same structures for 1099 steps of smaller fragments without spin. Its barriers differed from our DFT code's by a mean 0.004 eV (0.6% of their mean size), and by at most 0.03."], "outcome": "The top is a saddle that was converged on DFT's forces, with a negative curvature along its mode. DFT relaxations from its two sides gave the structures before and after it. Those could stop at 0.05 eV/Å, so either may be a shelf and no true minimum.", "top_above_the_reactants_eV": {"rev-vdW-DF2": 1.46, "r²SCAN+rVV10": 1.53, "optB88-vdW": 1.53, "RPBE": 1.45, "range": "0.08 eV, 5% of their mean size (0.07 eV without RPBE)"}, "reaction_energy_eV": {"rev-vdW-DF2": 0.68, "r²SCAN+rVV10": 0.8, "optB88-vdW": 0.7, "RPBE": 0.51, "range": "0.29 eV, 43% of their mean size (0.12 eV without RPBE)", "signs": "agree"}, "rates": {"about": "By transition-state theory, at kT/h over the highest in free energy of the top and the two sides, with no tunnelling, diffusion or count of equivalent paths. Where two fragments meet, a constant is per site, and is to be multiplied by both coverages. The adsorbate's atoms vibrate harmonically on a rigid slab, with imaginary modes and those under 50 cm⁻¹ raised to that, which understates the entropy of what is loosely bound.", "°C": [200, 300, 400], "forward": {"rev-vdW-DF2_zero_point_change_to_the_top_eV": -0.09, "rev-vdW-DF2_prefactor_over_the_top_at_300_°C_per_s": "2.2e+13", "log10_rate_constant_per_s": {"rev-vdW-DF2": [-1.3, 1.3, 3.2], "r²SCAN+rVV10": [-2.1, 0.6, 2.6], "optB88-vdW": [-2.1, 0.7, 2.7], "RPBE": [-1.2, 1.4, 3.3], "range": [0.9, 0.8, 0.7], "range_without_RPBE": [0.8, 0.7, 0.6]}}, "backward": {"rev-vdW-DF2_zero_point_change_to_the_top_eV": -0.01, "rev-vdW-DF2_prefactor_over_the_top_at_300_°C_per_s": "1.5e+10", "log10_rate_constant_per_s": {"rev-vdW-DF2": [2.2, 3.5, 4.4], "r²SCAN+rVV10": [2.7, 3.9, 4.7], "optB88-vdW": [1.6, 3.0, 3.9], "RPBE": [0.5, 2.1, 3.2], "range": [2.2, 1.8, 1.5], "range_without_RPBE": [1.1, 0.9, 0.8]}}}, "in_rev-vdW-DF2": {"apart": {"ZrHCpCl2*": "Zr to 5 Al; Cl to 1 Al (×2); H to 1 Al", "H*": "H to 2 Al", "ZrCpCl2*": "Zr to 5 Al; Cl to 1 Al (×2)", "H2*": "no bond to the slab"}, "along_the_path": {"before": {"eV_against_the_top_on_the_structures_mesh": -1.58, "parting_Zr1–H14_Å": 1.97, "forming_H14–H15_Å": 2.37, "bonded": "Zr to 4 Al and 1 Zr; Cl to 1 Al (×2); H to 1 Al; H to 2 Al and 1 Zr"}, "top": {"eV_against_the_top_on_the_structures_mesh": 0.0, "parting_Zr1–H14_Å": 2.87, "forming_H14–H15_Å": 0.98, "bonded": "Zr to 4 Al and 1 Zr; Cl to 1 Al (×2); H to 1 Al (×2)"}, "after": {"eV_against_the_top_on_the_structures_mesh": -0.68, "parting_Zr1–H14_Å": 5.64, "forming_H14–H15_Å": 0.75, "bonded": "Zr to 4 Al and 1 Zr; Cl to 1 Al (×2)"}}, "at_the_top": {"bonds_to_the_slab_Å": {"Zr1–Al(s)": [3.05, 3.08, 3.29, 3.3], "Zr1–Zr(s)": [3.23], "Cl12–Al(s)": [2.37], "Cl13–Al(s)": [2.37], "H14–Al(s)": [1.76], "H15–Al(s)": [1.83]}, "own_bonds_Å": {"Zr1–C2": 2.5, "Zr1–C4": 2.52, "C2–C4": 1.43, "Zr1–C6": 2.53, "C4–C6": 1.42, "Zr1–C8": 2.52, "C6–C8": 1.42, "Zr1–C10": 2.51, "C2–C10": 1.42, "C8–C10": 1.42, "Zr1–Cl12": 2.59, "Zr1–Cl13": 2.58}, "bader_charge_e": -1.01, "bader_charges_e": {"Zr1": 1.61, "C2": -0.18, "C4": -0.18, "C6": -0.12, "C8": -0.14, "C10": -0.15, "Cl12": -0.79, "Cl13": -0.78}, "work_function_eV": {"clean": 4.21, "with_it": 3.93}, "d_band_centre_of_the_bonded_atoms_when_clean_eV": 1.24, "largest_move_of_a_slab_atom_Å": 0.17, "wavenumbers_cm-1": "745i 43 55 67 69 92 105 118 128 168 191 236 244 280 298 313 331 549 590 592 782 788 800 803 824 828 871 889 998 1006 1051 1052 1115 1247 1349 1354 1356 1419 1421 1567 3092 3131 3137 3154 3160", "structure_Å": "Zr1 0.00 0.00 1.74; C2 -1.81 -1.51 2.57; H3 -2.32 -2.17 1.87; C4 -2.22 -0.19 2.93; H5 -3.10 0.33 2.57; C6 -1.30 0.30 3.90; H7 -1.32 1.28 4.35; C8 -0.33 -0.71 4.13; H9 0.52 -0.63 4.81; C10 -0.65 -1.83 3.33; H11 -0.12 -2.78 3.30; Cl12 0.15 2.55 2.18; Cl13 2.50 -0.04 2.39; H14 1.51 -2.43 1.57; H15 2.26 -2.61 0.96; Zr(s) 0.38 0.04 -1.46; Al(s) 2.82 -0.31 0.05; Al(s) 0.72 -2.39 0.00; Al(s) -2.26 0.64 -0.26; Al(s) -0.21 2.67 -0.17"}}, "notes_on_the_results": {"doubts": ["The minimum just before the top, with the reactants side by side, lies 0.18 eV below them apart, so the barrier from there is that much higher."]}, "run_times": ["a search for a fragment's poses with the learned potential PET-MAD (98 atoms): 792 s on 16 vCPUs (Intel Xeon).", "a search for a step's saddles with the learned potential PET-MAD (99 atoms): 2,290 s on 16 vCPUs (AMD EPYC).", "rev-vdW-DF2 search for a saddle and its ends in our DFT code, with the learned potential PET-MAD choosing the steps, 2 runs (99 atoms): 820 to 917 s each on 16 vCPUs (AMD EPYC, Intel Xeon).", "rev-vdW-DF2 relaxation of a slab in our DFT code (84 atoms): 34 s on 16 vCPUs (Intel Xeon).", "rev-vdW-DF2 single point on a slab in our DFT code, with a search for lower electronic states, 3 runs (84 to 99 atoms): 20 to 343 s each on 16 vCPUs (AMD EPYC, Intel Xeon).", "r²SCAN+rVV10 single point on a slab in our DFT code, with a search for lower electronic states, 2 runs (84 to 99 atoms): 112 to 372 s each on 16 vCPUs (AMD EPYC, Intel Xeon).", "optB88-vdW single point on a slab in our DFT code, with a search for lower electronic states, 2 runs (84 to 99 atoms): 71 to 195 s each on 16 vCPUs (AMD EPYC, Intel Xeon).", "RPBE single point on a slab in our DFT code, with a search for lower electronic states, 2 runs (84 to 99 atoms): 30 to 72 s each on 16 vCPUs (AMD EPYC, Intel Xeon).", "searches for saddles and their ends with a learned potential, and not DFT (99 atoms): 27 s on one shared H100.", "rev-vdW-DF2 force constants of an adsorbate by finite differences in our DFT code, 3 runs (99 atoms): 697 to 801 s each on 16 vCPUs (AMD EPYC, Intel Xeon)."]}